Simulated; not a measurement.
{"material": "CuZn(110) on SiO₂(111) (α-cristobalite structure)", "family": "metal films on oxides and halides", "design": {"metal": "CuZn(110)", "substrate": "cristobalite-SiO2(111)"}, "interface": "CuZn(110) on SiO₂(111) (α-cristobalite structure)", "metal_structure": "caesium chloride", "model": "A clean film on a clean face, at 0 K. It is strained to a common cell with at least six of its atoms to a layer, and never to a smaller one or a multiple of that, even where the two lattices match, so it usually meets the face at many different sites. The work of adhesion is the work to part them, or twice the metal's surface energy if that is less. The contact angle follows from it by the Young–Dupré equation.", "method": "r²SCAN+rVV10 with PAW, in the DFT code. The learned potential PET-MAD searched for the face's reconstruction and the film's placing, and DFT relaxed the lowest that it found, with the ceramic's lower half held and the film's outer layers rigid. There is no dipole correction. The film was laid on two reconstructions. The first is from a search of the face's smallest cell, and the second is the lowest that fits this cell from further searches, of larger cells too. The work is counted from the more stable interface, which is the second, to the lower of the two bare slabs and of the two free films. The structures, the distances and the work before the sides relax are that interface's. Each material's crystal, the ceramic's surface energy and the metal's were calculated once beforehand, and aren't among this design's timed runs. The crystals are from the DFT code, and a surface energy whose method isn't given above is from the DFT code.", "check_against_measurements": {"summary": "The work of adhesion was compared with published wetting, mostly read at second hand (Harding 1970, Ogino 1973, Li 1992, Gladkikh 2015, and others). Nearly all is of liquid drops, whose works were divided by 0.78, the median ratio of the liquids' measured tensions to the calculated surface energies. On 46 pairs, changes were 0.73 J/m² off, against 0.84 for predicting none, but changes of substrate alone were no better than predicting none, and Fe, Co and Ni on silica came out about 1 J/m² too low. So the least change is supported only for a change of metal. A single contact angle, fitted to all pairs, does better, at 0.60. Pairs that reacted in the laboratory were left out, though some are allowed here, such as Ti on MgO. The angle was not scored, and the height and the barrier are unchecked. Three pairs that were found later, on Y₂O₃ and BaTiO₃, were missed by 0.4 to 0.6 J/m², and leave those figures nearly as they are. Only 16 of the listed crystals were compared, so the rest are unchecked, as are films of Sb, Bi and compounds.", "properties": {"work of adhesion": {"bar": "missed, with an error in a change of 0.73 J/m² where at most 0.45 was allowed, and 73% of signs right where 80% were needed", "least_change_taken_as_resolved": "0.8 J/m²"}}, "failed": {"a work of adhesion's change between two substrates": "an error in a change of 0.68 J/m², against a bar of 0.45 and 0.60 for predicting no change"}}, "warnings": ["The film is perfectly ordered, and none of its elements is let gather at a face. Its contact angle is only formal."], "caution": "Some of these results are doubtful; see the notes after them.", "work_of_adhesion_J_per_m2": 0.22, "work_to_part_J_per_m2": 0.22, "work_to_part_before_sides_relax_J_per_m2": 0.23, "work_to_part_by_PET_MAD_J_per_m2": 0.09, "given_back_as_sides_relax_J_per_m2": {"film": 0.0, "ceramic": 0.0}, "contact_angle_degrees": 150, "metal_surface_energy_J_per_m2": 1.61, "ceramic_surface_energy_mean_of_both_faces_J_per_m2": null, "first_layer_above_highest_ceramic_atom_angstrom": 2.89, "first_layer_to_nearest_ceramic_atom": {"Cu–Si": {"least_angstrom": 3.95, "mean_angstrom": 4.28, "film_atoms": 9, "film_atoms_near_the_least": 4, "near_means_within_angstrom": 0.35}, "Cu–O": {"least_angstrom": 3.14, "mean_angstrom": 3.71, "film_atoms": 9, "film_atoms_near_the_least": 3, "near_means_within_angstrom": 0.35}, "Zn–Si": {"least_angstrom": 3.79, "mean_angstrom": 4.24, "film_atoms": 9, "film_atoms_near_the_least": 4, "near_means_within_angstrom": 0.35}, "Zn–O": {"least_angstrom": 2.87, "mean_angstrom": 3.48, "film_atoms": 9, "film_atoms_near_the_least": 3, "near_means_within_angstrom": 0.35}}, "in_the_top_angstrom_of_a_cell_of_the_bare_face": "6 O and 4 Si, over the 2 cells that the film spans, for the reconstruction under the film", "area_angstrom2": 105.0, "film_principal_strains": [0.0042, -0.0272], "angle_as_laid_between_film_shortest_in_plane_bond_and_face_shortest_repeat_degrees": 20.0, "k_mesh": [4, 2, 1], "electron_barrier_with_HSE06_edges_eV": 2.94, "ceramic_HSE06_gap_on_its_mesh_eV": 7.63, "barrier_range_over_the_middle_atoms_eV": 0.46, "barrier_definition": "The bulk's HSE06 conduction edge, lined up on the electrostatic potential at the slab's middle atoms, less the slab's r²SCAN+rVV10 Fermi level. The range is the span of those atoms' line-ups. That span is between single sites of a thin, relaxed slab, and isn't the mean's error. In 173 test designs the innermost atoms alone moved the mean by at most about 0.25 eV.", "crystals": ["SiO₂ is indexed in P41212, with a = 4.897 Å, c = 6.746 Å, as DFT relaxed it. It started from the Crystallography Open Database's entry 9009686, which PET-MAD relaxed first.", "CuZn is indexed in Pm-3m, with a = 2.906 Å, as DFT relaxed it. It started from the Crystallography Open Database's entry 9008814, which PET-MAD relaxed first."], "structure_relaxed_by_PET_MAD": {"cell_angstrom": [[6.925, 0.0, 0.0], [0.0, 15.165, 0.0], [0.0, 0.0, 31.803]], "elements": ["Si", "Si", "O", "O", "O", "O", "O", "O", "Si", "Si", "O", "O", "O", "O", "O", "O", "Si", "Si", "O", "O", "Si", "Si", "O", "O", "Si", "Si", "O", "O", "O", "O", "O", "O", "Si", "Si", "O", "O", "O", "O", "O", "O", "Si", "Si", "O", "O", "Si", "Si", "O", "O", "Si", "Si", "O", "O", "O", "O", "O", "O", "Si", "Si", "O", "O", "O", "O", "O", "O", "Si", "Si", "O", "O", "Si", "Si", "O", "O", "Si", "Si", "O", "O", "O", "O", "O", "O", "Si", "Si", "O", "O", "O", "O", "O", "O", "Si", "Si", "O", "O", "Si", "Si", "O", "O", "Zn", "Zn", "Zn", "Zn", "Zn", "Zn", "Zn", "Zn", "Zn", "Cu", "Cu", "Cu", "Cu", "Cu", "Cu", "Cu", "Cu", "Cu", "Zn", "Zn", "Zn", "Zn", "Zn", "Zn", "Zn", "Zn", "Zn", "Cu", "Cu", "Cu", "Cu", "Cu", "Cu", "Cu", "Cu", "Cu", "Zn", "Zn", "Zn", "Zn", "Zn", "Zn", "Zn", "Zn", "Zn", "Cu", "Cu", "Cu", "Cu", "Cu", "Cu", "Cu", "Cu", "Cu", "Zn", "Zn", "Zn", "Zn", "Zn", "Zn", "Zn", "Zn", "Zn", "Cu", "Cu", "Cu", "Cu", "Cu", "Cu", "Cu", "Cu", "Cu"], "positions_angstrom": [[4.87, 2.553, 6.587], [1.407, 10.136, 6.587], [4.514, 3.784, 5.529], [1.052, 11.367, 5.529], [6.15, 6.009, 5.5], [2.687, 13.591, 5.5], [5.914, 1.303, 6.311], [2.451, 8.885, 6.311], [4.799, 5.378, 5.773], [1.336, 12.96, 5.773], [3.436, 1.876, 6.882], [6.899, 9.458, 6.882], [5.54, 3.483, 7.754], [2.077, 11.066, 7.754], [3.511, 6.26, 6.253], [0.048, 13.843, 6.253], [3.191, 7.64, 7.12], [6.654, 0.058, 7.12], [1.288, 3.142, 7.768], [4.75, 10.724, 7.768], [2.195, 1.812, 7.914], [5.657, 9.394, 7.914], [1.179, 0.565, 7.672], [4.642, 8.147, 7.672], [0.019, 3.789, 8.517], [3.481, 11.372, 8.517], [0.3, 5.366, 8.651], [3.763, 12.949, 8.651], [2.214, 7.22, 8.347], [5.677, 14.802, 8.347], [2.909, 1.812, 9.36], [6.372, 9.394, 9.36], [1.39, 6.3, 9.413], [4.853, 13.882, 9.413], [6.722, 3.077, 9.958], [3.26, 10.66, 9.958], [2.387, 5.367, 10.265], [5.85, 12.949, 10.265], [0.516, 7.231, 10.412], [3.979, 14.813, 10.412], [3.456, 1.141, 10.718], [6.918, 8.723, 10.718], [4.715, 4.555, 10.861], [1.253, 12.137, 10.861], [5.622, 3.244, 11.119], [2.16, 10.826, 11.119], [4.715, 1.932, 11.377], [1.253, 9.515, 11.377], [3.463, 5.339, 11.508], [0.0, 12.921, 11.508], [3.95, 6.813, 11.922], [0.488, 14.395, 11.926], [2.325, 1.099, 11.829], [5.787, 8.684, 11.827], [6.331, 3.439, 12.588], [2.872, 11.022, 12.584], [1.432, 0.199, 12.786], [4.895, 7.78, 12.783], [2.641, 4.712, 12.761], [6.097, 12.295, 12.756], [5.784, 6.907, 13.843], [2.315, 14.494, 13.853], [0.564, 1.264, 13.588], [4.028, 8.846, 13.586], [6.823, 2.676, 13.918], [3.364, 10.259, 13.914], [2.114, 6.159, 15.056], [5.57, 13.743, 15.05], [2.289, 4.669, 14.334], [5.75, 12.253, 14.33], [1.006, 3.697, 14.599], [4.471, 11.278, 14.598], [5.795, 7.049, 15.46], [2.324, 14.637, 15.469], [3.375, 0.7, 15.835], [6.849, 8.274, 15.825], [5.599, 2.176, 14.903], [2.138, 9.761, 14.894], [3.664, 4.129, 15.017], [0.206, 11.719, 15.003], [4.739, 1.586, 16.154], [1.281, 9.169, 16.143], [5.794, 5.475, 16.082], [2.324, 13.063, 16.093], [5.55, 0.427, 17.005], [2.103, 8.02, 16.996], [4.612, 2.993, 17.06], [1.141, 10.572, 17.048], [4.468, 4.498, 16.38], [1.0, 12.077, 16.375], [0.866, -0.012, 15.955], [4.341, 7.574, 15.944], [2.96, 6.818, 16.315], [6.408, 14.393, 16.318], [3.435, 5.504, 17.222], [6.878, 13.071, 17.216], [2.059, 8.975, 19.92], [4.365, 10.665, 19.941], [2.078, 14.044, 19.916], [6.67, 12.37, 19.863], [4.371, 15.69, 19.923], [2.038, 19.072, 19.962], [6.699, 17.433, 19.96], [4.359, 20.797, 19.9], [6.663, 7.306, 19.909], [2.027, 6.439, 20.174], [4.377, 8.157, 20.142], [2.068, 11.523, 20.149], [6.666, 9.825, 20.136], [4.357, 13.17, 20.156], [2.068, 16.551, 20.115], [6.705, 14.907, 20.166], [4.365, 18.237, 20.106], [6.676, 19.961, 20.118], [3.213, 7.305, 22.184], [5.519, 8.989, 22.198], [3.211, 12.35, 22.207], [7.827, 10.663, 22.185], [5.521, 14.039, 22.185], [3.214, 17.41, 22.176], [7.843, 15.729, 22.2], [5.518, 19.091, 22.168], [7.814, 20.768, 22.203], [7.821, 8.13, 22.122], [3.212, 9.829, 22.127], [7.828, 13.194, 22.098], [5.525, 11.516, 22.119], [3.214, 14.875, 22.148], [7.829, 18.248, 22.172], [5.524, 16.562, 22.112], [3.212, 19.944, 22.105], [5.518, 6.458, 22.133], [2.059, 8.979, 24.248], [4.367, 10.664, 24.248], [2.059, 14.034, 24.248], [6.676, 12.349, 24.248], [4.367, 15.719, 24.248], [2.059, 19.089, 24.248], [6.676, 17.404, 24.248], [4.367, 20.774, 24.248], [6.676, 7.294, 24.248], [2.059, 6.452, 24.248], [4.367, 8.137, 24.248], [2.059, 11.507, 24.248], [6.676, 9.822, 24.248], [4.367, 13.192, 24.248], [2.059, 16.562, 24.248], [6.676, 14.877, 24.248], [4.367, 18.247, 24.248], [6.676, 19.932, 24.248], [3.213, 7.294, 26.303], [5.522, 8.979, 26.303], [3.213, 12.349, 26.303], [7.83, 10.664, 26.303], [5.522, 14.034, 26.303], [3.213, 17.404, 26.303], [7.83, 15.719, 26.303], [5.522, 19.089, 26.303], [7.83, 20.774, 26.303], [7.83, 8.137, 26.303], [3.213, 9.822, 26.303], [7.83, 13.192, 26.303], [5.522, 11.507, 26.303], [3.213, 14.877, 26.303], [7.83, 18.247, 26.303], [5.522, 16.562, 26.303], [3.213, 19.932, 26.303], [5.522, 6.452, 26.303]]}, "structure_relaxed_by_DFT": {"cell_angstrom": [[6.925, 0.0, 0.0], [0.0, 15.165, 0.0], [0.0, 0.0, 31.803]], "elements": ["Si", "Si", "O", "O", "O", "O", "O", "O", "Si", "Si", "O", "O", "O", "O", "O", "O", "Si", "Si", "O", "O", "Si", "Si", "O", "O", "Si", "Si", "O", "O", "O", "O", "O", "O", "Si", "Si", "O", "O", "O", "O", "O", "O", "Si", "Si", "O", "O", "Si", "Si", "O", "O", "Si", "Si", "O", "O", "O", "O", "O", "O", "Si", "Si", "O", "O", "O", "O", "O", "O", "Si", "Si", "O", "O", "Si", "Si", "O", "O", "Si", "Si", "O", "O", "O", "O", "O", "O", "Si", "Si", "O", "O", "O", "O", "O", "O", "Si", "Si", "O", "O", "Si", "Si", "O", "O", "Zn", "Zn", "Zn", "Zn", "Zn", "Zn", "Zn", "Zn", "Zn", "Cu", "Cu", "Cu", "Cu", "Cu", "Cu", "Cu", "Cu", "Cu", "Zn", "Zn", "Zn", "Zn", "Zn", "Zn", "Zn", "Zn", "Zn", "Cu", "Cu", "Cu", "Cu", "Cu", "Cu", "Cu", "Cu", "Cu", "Zn", "Zn", "Zn", "Zn", "Zn", "Zn", "Zn", "Zn", "Zn", "Cu", "Cu", "Cu", "Cu", "Cu", "Cu", "Cu", "Cu", "Cu", "Zn", "Zn", "Zn", "Zn", "Zn", "Zn", "Zn", "Zn", "Zn", "Cu", "Cu", "Cu", "Cu", "Cu", "Cu", "Cu", "Cu", "Cu"], "positions_angstrom": [[4.87, 2.553, 6.587], [1.407, 10.136, 6.587], [4.514, 3.784, 5.529], [1.052, 11.367, 5.529], [6.15, 6.009, 5.5], [2.687, 13.591, 5.5], [5.914, 1.303, 6.311], [2.451, 8.885, 6.311], [4.799, 5.378, 5.773], [1.336, 12.96, 5.773], [3.436, 1.876, 6.882], [6.899, 9.458, 6.882], [5.54, 3.483, 7.754], [2.077, 11.066, 7.754], [3.511, 6.26, 6.253], [0.048, 13.843, 6.253], [3.191, 7.64, 7.12], [6.654, 0.058, 7.12], [1.288, 3.142, 7.768], [4.75, 10.724, 7.768], [2.195, 1.812, 7.914], [5.657, 9.394, 7.914], [1.179, 0.565, 7.672], [4.642, 8.147, 7.672], [0.019, 3.789, 8.517], [3.481, 11.372, 8.517], [0.3, 5.366, 8.651], [3.763, 12.949, 8.651], [2.214, 7.22, 8.347], [5.677, 14.802, 8.347], [2.909, 1.812, 9.36], [6.372, 9.394, 9.36], [1.39, 6.3, 9.413], [4.853, 13.882, 9.413], [6.722, 3.077, 9.958], [3.26, 10.66, 9.958], [2.387, 5.367, 10.265], [5.85, 12.949, 10.265], [0.516, 7.231, 10.412], [3.979, 14.813, 10.412], [3.456, 1.141, 10.718], [6.918, 8.723, 10.718], [4.715, 4.555, 10.861], [1.253, 12.137, 10.861], [5.622, 3.244, 11.119], [2.16, 10.826, 11.119], [4.715, 1.932, 11.377], [1.253, 9.515, 11.377], [3.463, 5.339, 11.508], [0.0, 12.921, 11.508], [3.941, 6.82, 11.899], [0.479, 14.401, 11.903], [2.311, 1.102, 11.807], [5.774, 8.685, 11.806], [6.341, 3.451, 12.57], [2.882, 11.034, 12.568], [1.424, 0.2, 12.777], [4.887, 7.781, 12.774], [2.642, 4.694, 12.74], [6.099, 12.275, 12.735], [5.778, 6.907, 13.817], [2.313, 14.494, 13.823], [0.545, 1.268, 13.554], [4.009, 8.848, 13.553], [6.823, 2.683, 13.909], [3.363, 10.264, 13.906], [2.115, 6.165, 15.006], [5.569, 13.746, 15.002], [2.295, 4.667, 14.322], [5.756, 12.249, 14.317], [1.013, 3.694, 14.58], [4.477, 11.272, 14.58], [5.798, 7.047, 15.443], [2.328, 14.635, 15.449], [3.374, 0.707, 15.787], [6.847, 8.282, 15.78], [5.597, 2.187, 14.872], [2.134, 9.769, 14.864], [3.672, 4.128, 14.985], [0.214, 11.718, 14.973], [4.737, 1.593, 16.13], [1.279, 9.174, 16.124], [5.795, 5.472, 16.044], [2.328, 13.06, 16.052], [5.556, 0.43, 16.949], [2.105, 8.021, 16.947], [4.609, 2.996, 17.021], [1.144, 10.577, 17.009], [4.466, 4.502, 16.361], [1.001, 12.084, 16.355], [0.864, -0.01, 15.902], [4.338, 7.577, 15.899], [2.958, 6.819, 16.28], [6.409, 14.396, 16.279], [3.425, 5.507, 17.168], [6.873, 13.077, 17.162], [2.056, 8.981, 19.976], [4.362, 10.673, 19.924], [2.067, 14.046, 19.952], [6.668, 12.37, 19.932], [4.357, 15.704, 19.98], [2.035, 19.074, 19.966], [6.69, 17.436, 19.962], [4.367, 20.804, 19.971], [6.663, 7.307, 19.937], [2.031, 6.442, 20.188], [4.375, 8.165, 20.162], [2.059, 11.525, 20.173], [6.663, 9.829, 20.162], [4.352, 13.179, 20.164], [2.054, 16.555, 20.143], [6.69, 14.91, 20.187], [4.363, 18.253, 20.15], [6.673, 19.959, 20.141], [3.212, 7.307, 22.18], [5.518, 8.99, 22.195], [3.209, 12.358, 22.199], [7.825, 10.667, 22.184], [5.515, 14.039, 22.18], [3.208, 17.406, 22.175], [7.836, 15.734, 22.196], [5.519, 19.103, 22.174], [7.816, 20.769, 22.196], [7.818, 8.133, 22.12], [3.215, 9.84, 22.115], [7.827, 13.203, 22.109], [5.513, 11.509, 22.114], [3.206, 14.876, 22.142], [7.824, 18.251, 22.147], [5.523, 16.574, 22.111], [3.205, 19.938, 22.106], [5.524, 6.471, 22.134], [2.059, 8.98, 24.232], [4.368, 10.665, 24.232], [2.059, 14.035, 24.232], [6.676, 12.35, 24.232], [4.368, 15.72, 24.232], [2.059, 19.09, 24.232], [6.676, 17.405, 24.232], [4.368, 20.775, 24.232], [6.676, 7.295, 24.232], [2.059, 6.452, 24.232], [4.368, 8.137, 24.232], [2.059, 11.507, 24.232], [6.676, 9.822, 24.232], [4.368, 13.192, 24.232], [2.059, 16.562, 24.232], [6.676, 14.877, 24.232], [4.368, 18.247, 24.232], [6.676, 19.932, 24.232], [3.214, 7.295, 26.287], [5.522, 8.98, 26.287], [3.214, 12.35, 26.287], [7.83, 10.665, 26.287], [5.522, 14.035, 26.287], [3.214, 17.405, 26.287], [7.83, 15.72, 26.287], [5.522, 19.09, 26.287], [7.83, 20.775, 26.287], [7.83, 8.137, 26.287], [3.213, 9.822, 26.287], [7.83, 13.192, 26.287], [5.522, 11.507, 26.287], [3.213, 14.877, 26.287], [7.83, 18.247, 26.287], [5.522, 16.562, 26.287], [3.213, 19.932, 26.287], [5.522, 6.452, 26.287]]}, "notes_on_the_results": {"warnings": ["The face's reconstructions come from short searches, so the film or the bare face may prefer yet another."], "why_null": "Values of ceramic_surface_energy_mean_of_both_faces_J_per_m2 that aren't known to be sound are left out."}, "run_times": ["search of a film's placings with PET-MAD (168 atoms): 210 s on 16 vCPUs (AMD EPYC).", "r²SCAN+rVV10 relaxation of a slab, 5 runs (72 to 168 atoms): 105 to 690 s each on 16 vCPUs (AMD EPYC).", "r²SCAN+rVV10 single point of a bare slab, 2 runs (96 atoms): 52 to 57 s each on 16 vCPUs (Intel Xeon).", "r²SCAN+rVV10 single point of a bare film in the DFT code, 2 runs (72 atoms): 82 to 111 s each on 16 vCPUs (Intel Xeon).", "r²SCAN+rVV10 single point of a joined cell, 2 runs (168 atoms): 114 to 153 s each on 16 vCPUs (AMD EPYC, Intel Xeon).", "r²SCAN+rVV10 single point of a crystal (12 atoms): 40 s on 16 vCPUs (Intel Xeon).", "HSE06 single point of a crystal (12 atoms): 16 s on 16 vCPUs (Intel Xeon).", "search of a film's placings with PET-MAD (168 atoms): 109 s on 16 vCPUs (AMD EPYC).", "r²SCAN+rVV10 relaxation of a joined cell (168 atoms): 408 s on 16 vCPUs (Intel Xeon).", "r²SCAN+rVV10 relaxation of a bare slab, 2 runs (96 atoms): 139 to 163 s each on 16 vCPUs (Intel Xeon).", "r²SCAN+rVV10 relaxation of a bare film in the DFT code, 2 runs (72 atoms): 84 to 364 s each on 16 vCPUs (AMD EPYC, Intel Xeon)."]}